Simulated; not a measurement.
{"formula": "Rh3BiTe", "space_group": "Pmc2_1", "property": "relaxed structure and formation energy", "method": {"name": "r²SCAN", "program": "dft", "known_error": "On compounds other than oxides and halides in our tests, it missed measured formation enthalpies by 0.06 eV per atom and volumes by 1.6% on average. Its competing phases and elements may have used any of our builds. Put on one zero, their energies agreed within 0.13 meV per atom in nine of ten, but about one magnetic run in fifty ended in another state."}, "notes": ["A learned potential took the relaxation's first steps, and DFT finished it. No distortion of lower symmetry was looked for, except any that an order of spins or orbitals brings, so the crystal may be unstable against one.", "The values with spin–orbit coupling rest on a further run, with no atom moved. All the others leave it out. In our tests on four compounds of Pb, formation energies lay 0.12 eV per atom below measured enthalpies on average without the coupling, and 0.03 below with it.", "The hull is built from a list of measured and predicted phases of these elements, in the same method. Most of those were relaxed by a learned potential and then loosely by DFT, which in a few left the potential's cell as it was.", "In our tests the cohesive energies of 22 transition metals missed by 0.4 eV per atom on average, and a compound carries its elements' errors in proportion.", "Without spin–orbit coupling, which lowers free atoms of Tl, Pb, Bi and Po, the cohesive energy is too high.", "The states at the Fermi level are averaged over about 0.1 eV.", "A label such as Rh1 counts that element's sites, in the structure's order.", "The formation energy is relative to fcc Rh, rhombohedral Bi and trigonal Te.", "Our list of phases has no other structure of this formula, so none was compared."], "structure": {"cell": {"a": 4.203, "b": 7.534, "c": 6.363}, "sites": [["Rh", "2a", 0, 0.0618, 0], ["Rh", "2a", 0, 0.3081, 0.4205], ["Rh", "2b", 0.5, 0.1833, 0.6985], ["Bi", "2b", 0.5, 0.1634, 0.251], ["Te", "2a", 0, 0.3655, 0.8091]], "relaxed_in": "r²SCAN", "before_relaxation": {"source": "a calculated one from the Alexandria database", "space_group": "Pmc2_1", "cell": {"a": 4.266, "b": 7.617, "c": 6.31}, "sites": [["Rh", "2a", 0, 0.0579, 0], ["Rh", "2a", 0, 0.3077, 0.419], ["Rh", "2b", 0.5, 0.1851, 0.7035], ["Bi", "2b", 0.5, 0.1641, 0.2473], ["Te", "2a", 0, 0.3656, 0.8133]]}}, "values": {"formation_energy_eV_per_atom": -0.154, "energy_above_hull_meV_per_atom": 97, "cohesive_energy_eV_per_atom": 4.33, "band_gap_eV": 0.0, "states_at_fermi_level_per_eV_per_atom": 0.62, "unenhanced_sommerfeld_coefficient_mJ_per_K2_per_mol_of_atoms": 1.46, "density_g_per_cm3": 10.64, "volume_Å3_per_atom": 20.15, "magnetic_order": "none", "formation_energy_with_spin_orbit_eV_per_atom": -0.112, "band_gap_with_spin_orbit_eV": 0.0, "states_at_fermi_level_with_spin_orbit_per_eV_per_atom": 0.63, "dimensions_of_bonding": 3, "is_polar": true, "nearest_neighbours_Å": {"Rh–Te": 2.51, "Rh–Bi": 2.6}, "neighbours": {"Rh1": "1 Te at 2.59 Å, 4 Bi (2 at 2.75 and 2 at 3.13 Å) and 8 Rh at 2.83 to 3.32 Å", "Rh2": "2 Te at 2.51 and 2.56 Å, 2 Bi at 2.60 Å and 4 Rh (1 at 2.83, 2 at 2.90 and 1 at 3.26 Å)", "Rh3": "2 Te at 2.61 Å, 2 Bi at 2.63 and 2.85 Å and 6 Rh (2 at 2.90, 2 at 2.99 and 2 at 3.07 Å)", "Bi": "8 Rh at 2.60 to 3.13 Å", "Te": "5 Rh at 2.51 to 2.61 Å"}, "lowest_mixture_of_other_formulas": [{"formula": "BiRhTe", "space_group": "P2_13", "share_of_atoms": 0.6, "formation_energy_eV_per_atom": -0.419, "structure_is_from": "the Materials Project"}, {"formula": "Rh", "share_of_atoms": 0.4}], "energy_above_that_mixture_meV_per_atom": 97}, "notes_on_the_results": {"notes": ["No lower state came from starting with parallel or opposed spins."]}, "run_times": {"relaxation_and_ground_state": ["The learned potential PET-MAD, first guess at the structure, which DFT may not use (10 atoms): 10 s on 4 vCPUs (Intel Xeon).", "r²SCAN single point, 9 runs (10 atoms): from 14 s (54 k-points, spin-polarised) to 39 s (432 k-points) on 4 vCPUs (AMD EPYC), summing to 3.5 min.", "r²SCAN single point, 5 runs (spin-polarised, light settings): from 11 s (10 atoms, 168 k-points) to 28 s (20 atoms, 96 k-points) on 16 vCPUs (AMD EPYC), summing to 1.8 min.", "r²SCAN relaxation (10 atoms, 200 k-points, 6 steps): 15 s on 16 vCPUs (AMD EPYC).", "r²SCAN single point with band energies (10 atoms, 224 k-points, bands at 212 k-points): 24 s on 16 vCPUs (AMD EPYC).", "r²SCAN single point with density of states (10 atoms, 108 k-points, 864-point k-mesh for the density of states): 16 s on 16 vCPUs (AMD EPYC).", "r²SCAN+SOC single point with density of states (10 atoms, 108 k-points, 864-point k-mesh for the density of states): 71 s on 16 vCPUs (AMD EPYC).", "Together these used 77 vCPU-minutes."]}}